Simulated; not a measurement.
{"formula": "ZnNi9O10", "space_group": "P-1", "property": "band gap and magnetic moments under pressure", "method": {"name": "r²SCAN+U (U = 2.4 eV on Ni), from cells of slightly less and more volume with the shape and atoms relaxed, at 0 K", "program": "dft", "known_error": "In our tests of r²SCAN on nine mostly stiff crystals without moments, the gap's dE/d ln V was on average 1.0 eV from the measured one and its dE/dP 7 meV per GPa, though a soft crystal's error per GPa can be many times that, and those tests say nothing of a magnet's slopes."}, "notes": ["The remaining notes are on the crystal's structure and ground state.", "In our tests on oxides of divalent Mn or Ni, the gap in r²SCAN with a U was mostly too narrow, by up to 1.8 eV.", "r²SCAN+U can choose the wrong magnetic order, or give one to a crystal that really has none."], "values": {"gap_slope_with_pressure_meV_per_GPa": 26.9, "gap_slope_with_log_volume_eV": -5.66, "least_direct_gap_slope_with_log_volume_eV": null, "log_moment_slope_with_log_volume": 0.12, "hydrostatic_bulk_modulus_GPa": 211}, "structure": {"cell": {"a": 5.135, "b": 5.924, "c": 6.625, "alpha": 77.18, "beta": 75.09, "gamma": 73.28}, "sites": [["Zn", "1a", 0, 0, 0], ["Ni", "1c", 0, 0.5, 0], ["Ni", "2i", 0.2005, 0.3002, 0.5996], ["Ni", "2i", 0.2005, 0.7995, 0.6001], ["Ni", "2i", 0.3989, 0.6, 0.2005], ["Ni", "2i", 0.3997, 0.1002, 0.2005], ["O", "1f", 0.5, 0, 0.5], ["O", "1h", 0.5, 0.5, 0.5], ["O", "2i", 0.0997, 0.4003, 0.2999], ["O", "2i", 0.1004, 0.8993, 0.3023], ["O", "2i", 0.3017, 0.6982, 0.8987], ["O", "2i", 0.3025, 0.2012, 0.8994]], "relaxed_in": "r²SCAN+U (U = 2.4 eV on Ni)", "starting_structure": "a calculated one from the Materials Project"}, "ground_state": {"method": "r²SCAN+U", "program": "dft", "energy_above_hull_meV_per_atom": 13, "band_gap_eV": 3.12, "magnetic_order": "antiferromagnetic"}, "notes_on_the_results": {"notes": ["With 2% less and more volume (steps of 0.02 in ln V), and the shape and atoms relaxed, in the same magnetic order, the pressure changes by +4.40 and −4.03 GPa, which is a bulk modulus of 211 GPa. Each 1% of volume changes a by 0.33%, b by 0.34% and c by 0.34%, and the angles too.", "The r²SCAN+U gap changes by +114 meV when squeezed and by −112 meV when stretched, so dE/d ln V is −5.66 eV and dE/dP is 26.9 meV per GPa.", "The least direct gap is given no slope, since the cell folds the bands of a smaller one.", "The integral of the spin density's size, which is 0.82 μB per atom, changes by −0.24% when squeezed and by +0.23% when stretched, so d ln m/d ln V is 0.12."]}, "run_times": {"this_property": ["r²SCAN+U relaxation in a fixed cell, 9 runs (40 atoms, 120 k-points, spin-polarised): from 79 s (1 step) to 2.5 min (3 steps) on 16 vCPUs (AMD EPYC), summing to 18 min.", "r²SCAN+U single point with band energies, 3 runs (40 atoms, 120 k-points, bands at 77 k-points, spin-polarised): 96 s to 2.0 min each on 16 vCPUs (AMD EPYC), summing to 5.4 min.", "Together these used 6.3 vCPU-hours."]}}